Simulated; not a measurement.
{"formula": "ZnNiTe", "space_group": "R3m", "property": "relaxed structure and formation energy", "method": {"name": "r²SCAN+rVV10", "program": "dft", "known_error": "On layered crystals in our tests, it missed measured formation enthalpies by 0.08 eV per atom and volumes by 1.9% on average. Its competing phases and elements may have used any of our builds. Put on one zero, their energies agreed within 0.13 meV per atom in nine of ten, but about one magnetic run in fifty ended in another state."}, "notes": ["A learned potential took the relaxation's first steps, and DFT finished it. No distortion of lower symmetry was looked for, except any that an order of spins or orbitals brings, so the crystal may be unstable against one.", "The values with spin–orbit coupling rest on a further run, with no atom moved. All the others leave it out.", "The hull is built from a list of measured and predicted phases of these elements, in the same method. Most of those were relaxed by a learned potential and then loosely by DFT, which in a few left the potential's cell as it was.", "In our tests the cohesive energies of 22 transition metals missed by 0.4 eV per atom on average, and a compound carries its elements' errors in proportion.", "The states at the Fermi level are averaged over about 0.1 eV.", "A label such as Zn1 counts that element's sites, in the structure's order.", "Our list of phases has no other structure of this formula, so none was compared."], "values": {"formation_energy_eV_per_atom": -0.283, "energy_above_hull_meV_per_atom": 73, "cohesive_energy_eV_per_atom": 3.31, "band_gap_eV": 0.0, "states_at_fermi_level_per_eV_per_atom": 0.56, "unenhanced_sommerfeld_coefficient_mJ_per_K2_per_mol_of_atoms": 1.31, "density_g_per_cm3": 7.18, "volume_Å3_per_atom": 19.39, "magnetic_order": "none", "formation_energy_with_spin_orbit_eV_per_atom": -0.278, "band_gap_with_spin_orbit_eV": 0.0, "states_at_fermi_level_with_spin_orbit_per_eV_per_atom": 0.53, "dimensions_of_bonding": 2, "is_polar": true, "nearest_neighbours_Å": {"Zn–Ni": 2.38, "Ni–Te": 2.5}, "neighbours": {"Zn1": "6 Ni (3 at 2.38 and 3 at 2.52 Å), 3 Zn at 2.81 Å and 3 Te at 3.11 Å", "Zn2": "4 Ni (1 at 2.51 and 3 at 2.59 Å), 3 Te at 2.72 Å and 3 Zn at 2.81 Å", "Ni1": "4 Zn (1 at 2.51 and 3 at 2.52 Å), 3 Te at 2.58 Å and 3 Ni at 2.72 Å", "Ni2": "6 Zn (3 at 2.38 and 3 at 2.59 Å), 2 Te at 2.50 Å and 3 Ni at 2.72 Å", "Te1": "1 Ni at 2.50 Å and 3 Zn at 2.72 Å", "Te2": "4 Ni (1 at 2.50 and 3 at 2.58 Å) and 3 Zn at 3.11 Å"}, "lowest_mixture_of_other_formulas": [{"formula": "ZnTe", "space_group": "F-43m", "share_of_atoms": 0.667, "formation_energy_eV_per_atom": -0.534, "structure_is_from": "the Materials Project"}, {"formula": "Ni", "share_of_atoms": 0.333}], "energy_above_that_mixture_meV_per_atom": 73}, "structure": {"cell": {"a": 4.043, "c": 24.658}, "sites": [["Zn", "3a", 0, 0, 0], ["Zn", "3a", 0, 0, 0.2701], ["Ni", "3a", 0, 0, 0.372], ["Ni", "3a", 0, 0, 0.6487], ["Te", "3a", 0, 0, 0.5471], ["Te", "3a", 0, 0, 0.7499]], "relaxed_in": "r²SCAN+rVV10", "before_relaxation": {"source": "a calculated one from the Alexandria database", "space_group": "R3m", "cell": {"a": 4.114, "c": 25.386}, "sites": [["Zn", "3a", 0, 0, 0], ["Zn", "3a", 0, 0, 0.2706], ["Ni", "3a", 0, 0, 0.3719], ["Ni", "3a", 0, 0, 0.6491], ["Te", "3a", 0, 0, 0.5493], ["Te", "3a", 0, 0, 0.7481]]}}, "notes_on_the_results": {"notes": ["Through its 3 Te, Zn1 shares edges with 3 Ni, and corners with 6 Zn (Zn–Te–Zn 81°) and 6 Ni. Through its 3 Te, Zn2 shares corners with 6 Zn (Zn–Te–Zn 96°) and 3 Ni. Through its 3 Te, Ni1 shares edges with 3 Zn, and corners with 3 Zn and 9 Ni (Ni–Te–Ni 65 to 103°). Through its 2 Te, Ni2 shares corners with 6 Zn and 3 Ni (Ni–Te–Ni 65°).", "The strongest bonds, judged by their lengths, form layers, and the shortest contact between those is Te–Te at 3.98 Å.", "The formation energy is relative to hcp Zn, ferromagnetic fcc Ni and trigonal Te.", "No lower state came from starting with parallel or opposed spins. The first, coarse run had moments, which died in the relaxation."]}, "run_times": {"relaxation_and_ground_state": ["The learned potential PET-OMat, first guess at the structure, which DFT may not use (6 atoms): 8 s on 4 vCPUs (AMD EPYC).", "r²SCAN+rVV10 single point, 7 runs (6 atoms): from 10 s (338 k-points, light settings) to 17 s (338 k-points, spin-polarised, light settings) on 4 vCPUs (AMD EPYC), summing to 94 s.", "r²SCAN+rVV10 single point, 4 runs (12 atoms, spin-polarised, light settings): from 8 s (169 k-points) to 19 s (196 k-points) on 16 vCPUs (AMD EPYC), summing to 55 s.", "r²SCAN+rVV10 relaxation, 3 runs (6 atoms): from 15 s (800 k-points, 6 steps) to 19 s (392 k-points, spin-polarised, 7 steps) on 16 vCPUs (AMD EPYC), summing to 51 s.", "r²SCAN+rVV10 single point with band energies (6 atoms, 400 k-points, bands at 213 k-points): 11 s on 16 vCPUs (AMD EPYC).", "r²SCAN+rVV10 single point with density of states (6 atoms, 196 k-points, 1,568-point k-mesh for the density of states): 18 s on 4 vCPUs (AMD EPYC).", "r²SCAN+rVV10+SOC single point with density of states (6 atoms, 196 k-points, 1,568-point k-mesh for the density of states): 23 s on 16 vCPUs (AMD EPYC).", "Together these used 45 vCPU-minutes."]}}